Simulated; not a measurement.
{"formula": "CrNiRuAl", "space_group": "F-43m", "property": "optical response and colour of a metal", "method": {"name": "r²SCAN", "program": "dft", "known_error": "In our tests on 21 metals, its reflectance near 633 nm missed the measured one by 4 percentage points in the median, but by 19 to 28 in copper, TiN and AuAl₂, and in an earlier test by 38 in VN."}, "notes": ["The spectrum is that of independent particles, without local fields or spin–orbit coupling. The free electrons' damping isn't calculated, but taken as 0.1 eV. The transitions between bands are smeared by 0.1 eV, and their lifetimes, which would smooth peaks and dips, are left out.", "A reflectance is a flat surface's at normal incidence, and the colour is that of its mirror reflection in daylight. They and ε are means over polarisations. The film is free-standing and has that mean ε, and the sunlight is AM1.5G. The sphere is far smaller than the wavelength, and a value for a range is a mean over photon energy. The dip is the lowest clear local minimum from 390 to 750 nm, and its place is only rough.", "These are the figures of the magnetic order that is given, and can change much with that order. The plasma energy and colour can be far off if the moments are false.", "The lowest plasmon is taken as the first energy at which ε₁ rises through zero with an ε₂ under 2, or under 5 if that zero is sharp. The strongest peak of energy loss can lie far higher. Over 8 eV ε₁ often grazes zero, so the plasmon can be many eV wide, and another zero could have counted. Its energy hasn't been tested against measurement.", "The remaining notes are on the crystal's structure and ground state.", "r²SCAN puts the magnetic metals Cr, Fe and Co too low in energy beside many of their compounds, so one that has been made can seem unstable, most of all where that element is among its competing phases.", "r²SCAN can give a metal moments that are too large, or that the real one lacks, and can choose the wrong order."], "values": {"unscreened_plasma_energy_of_free_electrons_eV": 2.1, "lowest_plasmon_eV": 17.74, "interband_onset_eV": null, "reflectance_percent": {"450 nm": 55, "550 nm": 51, "633 nm": 53, "650 nm": 54}, "permittivity_at_633_nm": {"ε1": 5.3, "ε2": 23}, "dip_in_reflectance": {"wavelength_nm": 420, "reflectance_percent": 48}, "interband_ε2": {"0.5 eV": 52, "0.75 eV": 26, "1 eV": 34, "1.25 eV": 43, "1.5 eV": 33, "2 eV": 23, "3 eV": 17, "5 eV": 7.1}, "colour_CIELAB": {"L*": 77, "a*": 1, "b*": -2, "C*": 2}, "sunlight_absorbed_by_an_opaque_piece_percent": 44, "daylight_through_a_10_nm_film_percent": 19, "absorption_of_a_small_sphere_in_water_um2_per_um3": {"400 to 700 nm": 11, "700 to 1350 nm": 3.6}, "mean_interband_ε2_from_800_to_2500_nm": 35}, "structure": {"cell": {"a": 5.863}, "sites": [["Cr", "4a", 0, 0, 0], ["Ni", "4c", 0.25, 0.25, 0.25], ["Ru", "4d", 0.75, 0.75, 0.75], ["Al", "4b", 0.5, 0.5, 0.5]], "relaxed_in": "r²SCAN", "starting_structure": "a calculated one from the Open Quantum Materials Database"}, "ground_state": {"method": "r²SCAN", "program": "dft", "energy_above_hull_meV_per_atom": 51, "magnetic_order": "ferromagnetic"}, "notes_on_the_results": {"notes": ["The mean ε₁ first rises through zero at 0.20 eV, but with an ε₂ of 122 that is too damped to count as a plasmon. The lowest zero that is sharp, or has little loss, is the plasmon at 17.74 eV.", "Up to 8 eV, the mean ε₂ of the transitions between bands has a local peak of 43 at 1.2 eV. It is already over 1 at 0.3 eV, the lowest energy that is looked at, so no onset is given. A clear window, in which it stays under 1 just above the plasmon, is looked for only where the plasmon lies under 5 eV.", "The absorption of a small sphere of it in water has no strong, clear peak between 0.5 and 5 eV, but rises to 74 μm² per μm³ by 5 eV. The sphere's plasmon needs ε₁ near −3.5 and a small ε₂."]}, "run_times": {"this_property": ["r²SCAN single point with independent-particle optics (4 atoms, 16×16×16 k-mesh, 60 bands, k·p interpolation between the k-points, spin-polarised): 2.5 min on 4 vCPUs (Intel Xeon)."]}}